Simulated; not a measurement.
{"formula": "TaO2", "space_group": "Pbca", "property": "surface energy and work function", "of": {"face": "(0 1 0)", "termination": "O, with Ta at 1.12 Å beneath it as cut"}, "method": {"name": "r²SCAN on a slab", "program": "dft", "known_error": "In our r²SCAN tests, work functions were 0.2 eV too low on average and up to 0.7 (37 faces of 16 crystals), and five elements' mean surface energies within 21% of measurement; compounds' are untested."}, "notes": ["The surface stress is rough: in our test on one face of a metal, it went from 0.8 to 1.9 N/m with the mesh and the thickness.", "The cut parts a slightly buckled plane of atoms, and a face that ends in the whole plane can have very different values.", "The cut breaks 13.3 Ta–O (1.98 Å) bonds per nm², for the two new faces together.", "The slab is bare and stoichiometric. A learned potential (PET-OMat) chose its cut and starting positions, from which r²SCAN relaxed it. A reconstruction may have been missed, and no other thickness was tried.", "The values leave out spin–orbit coupling."], "caution": "The crystal's structure or ground state is in some doubt; see the notes after the results.", "structure": {"cell": {"a": 5.293, "b": 9.224, "c": 5.696}, "sites": [["Ta", "8c", 0.0934, 0.1207, 0.111], ["O", "8c", 0.0707, 0.7417, 0.1083], ["O", "8c", 0.2543, 0.5027, 0.3606]], "relaxed_in": "r²SCAN", "starting_structure": "a guess, made by putting other elements into another crystal's structure, and relaxing or resizing it with learned potentials", "slab": {"atoms": 48, "thickness_A": 18.4, "surface_cell": {"a": 5.29, "b": 5.7, "gamma": 90.0}}}, "values": {"surface_energy_J_per_m2": 1.82, "work_function_eV": 4.34, "tensile_surface_stress_averaged_over_directions_N_per_m": -2.2, "outer_atoms_move_out_from_slab_middle_A": {"O": {"least": -0.16, "greatest": 0.12}}}, "ground_state": {"method": "r²SCAN", "program": "dft", "energy_above_hull_meV_per_atom": 50, "magnetic_order": "none"}, "notes_on_the_results": {"notes": ["Another cut of this face gives 1.49 J/m².", "The remaining notes are on the crystal's structure and ground state.", "Another structure of this formula, in space group I4_1/a, lies 11 meV per atom below the crystal.", "The ground state's bands, in r²SCAN, touch or overlap only slightly, and that functional can close a real gap.", "Spin–orbit coupling takes the ground state's density of states at the Fermi level from 0.05 to 0.01 per eV per atom."]}, "run_times": {"this_property": ["The learned potential PET-OMat, first guess at the structure, which DFT may not use (24 atoms): 8 s on 4 vCPUs (AMD EPYC).", "The learned potential PET-OMat, screening and relaxations of candidate slabs, 4 runs: from 13 s (at most 112 atoms) to 7.1 min (at most 112 atoms, 12 faces) on 16 vCPUs, summing to 13 min.", "r²SCAN relaxation in a fixed cell, 5 runs (cell with vacuum): from 1.8 min (72 atoms, 20 k-points, 12 steps) to 14 min (168 atoms, 8 k-points, 16 steps) on 16 vCPUs (AMD EPYC), summing to 34 min.", "r²SCAN single point, 9 runs: from 28 s (24 atoms, 880 k-points) to 5.7 min (168 atoms, 18 k-points, cell with vacuum) on 16 vCPUs (AMD EPYC), summing to 21 min.", "Together these used 18 vCPU-hours.", "These runs were for 5 cuts of its faces together."]}}